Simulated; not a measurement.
{"material": "amorphous Hf₀.₉Nb₀.₁O₂.₀₅ on GaN", "family": "amorphous insulators on GaN and silicon carbide", "design": {"channel": "GaN", "host": "Hf", "guest": "Nb", "share": 0.1, "nitrogen": 0}, "what": "one periodic stack of amorphous Hf₀.₉Nb₀.₁O₂.₀₅ and GaN(0001), with two interfaces", "formula": "Ga120Hf32Nb4H18N120O83", "method": "Quenched from the melt with the learned potential PET-MAD, and partly relaxed in r²SCAN with the channel's inner planes held. The barriers use this stack's line-up, HSE06 edges for the channel, and dielectric-dependent PBE0 edges for the vibrating glass. The channel is two mirrored halves, whose backs are capped with hydrogen and face each other across a gap.", "check_against_measurements": {"summary": "Barriers for holes were compared with 18 photoemission values from three groups, mostly of simple oxides on GaN. A change of insulator within one group's values was 0.63 eV off, against 1.03 eV for predicting no change, but among the metal oxides alone it was hardly better than predicting no change. Barriers for electrons failed the same check (1.6 eV off, no better than no change), and oxynitrides, the interface's own dipole and the other properties are unchecked.", "properties": {"barrier for holes": {"bar": "missed, with an error in a change of 0.63 eV, where 0.5 was allowed and predicting no change gives 1.03", "least_change_taken_as_resolved": "0.65 eV"}}, "failed": {"barrier for electrons": "an error in a change of 1.63 eV, against a bar of 0.50 and 1.60 for predicting no change"}}, "known_limit": "Against 12 measured cases on GaN and SiC, ten of this method's conduction edges were within about 0.8 eV, as often high as low. MgO's was about 3 eV too low, and that of an oxide of Al and Ti 1.5 eV too high. So a change in the barrier for electrons between insulators was no better than predicting none.", "caveats": ["By our own rule, a cell is partly crystallised if its cations' strongest Bragg peak is over half a perfect crystal's. Glassy ones have 0.15 to 0.4 of it, and some lie between.", "The hybrid's gaps of these glasses can miss those of real films by about 2 eV either way. Silica's is 9.9 eV against a measured 8.9 (Afanas'ev and Stesmans, 2000), and MgO's barriers on GaN are 2.3 eV for holes and 0.1 for electrons, against a measured 1.2 and 2.8 (Supardan and colleagues, 2019)."], "against_photoemission": "This very pair wasn't compared. In the check's HfO₂ on GaN, the barrier for holes is 0.31 eV above the median of 2 series of measurements (whose values span 1.3 eV). This design may miss by another amount.", "quench_ps": 13.8, "partly_crystallised": false, "strongest_bragg_peak_of_the_cations": 0.305, "barriers_ev": {"electrons": 1.752, "holes": 0.978}, "r2scan_gap_at_one_k_point_ev": 2.052, "largest_force_left_ev_angstrom": 0.095, "structure_from_learned_potential": {"lattice_angstrom": [[9.567, 5.524, 0.0], [-9.567, 5.524, 0.0], [0.0, 0.0, 46.279]], "sites_fractional": [["Ga", 0.995, 0.4997, 0.6065], ["Ga", 0.172, 0.838, 0.609], ["Ga", 0.0017, 0.0034, 0.6056], ["Ga", 0.1665, 0.3355, 0.6041], ["Ga", 0.3285, 0.6644, 0.607], ["Ga", 0.3329, 0.1681, 0.606], ["Ga", 0.4974, 0.4961, 0.6048], ["Ga", 0.6622, 0.8338, 0.6061], ["Ga", 0.5009, 0.0032, 0.604], ["Ga", 0.6667, 0.332, 0.6047], ["Ga", 0.8337, 0.6726, 0.6048], ["Ga", 0.8358, 0.1725, 0.6071], ["N", 0.1631, 0.6678, 0.5939], ["N", 0.3326, 0.0015, 0.5922], ["N", 0.1663, 0.1678, 0.5919], ["N", 0.3334, 0.5022, 0.5918], ["N", 0.4956, 0.8303, 0.5926], ["N", 0.5002, 0.3316, 0.5915], ["N", 0.6629, 0.6674, 0.5925], ["N", 0.832, 0.0011, 0.5934], ["N", 0.6705, 0.1686, 0.5913], ["N", 0.8308, 0.504, 0.5923], ["N", 0.0059, 0.8381, 0.593], ["N", 0.0003, 0.3373, 0.5918], ["Ga", 0.1662, 0.6672, 0.551], ["Ga", 0.3325, 0.9998, 0.5502], ["Ga", 0.1669, 0.1666, 0.5498], ["Ga", 0.3334, 0.5008, 0.5499], ["Ga", 0.4992, 0.8322, 0.5502], ["Ga", 0.4999, 0.3327, 0.5497], ["Ga", 0.666, 0.6669, 0.55], ["Ga", 0.8332, 0.0005, 0.5505], ["Ga", 0.6677, 0.167, 0.5497], ["Ga", 0.8332, 0.5005, 0.55], ["Ga", 0.002, 0.8344, 0.5505], ["Ga", 0.9996, 0.3338, 0.55], ["N", 0.0, 0.5, 0.5363], ["N", 0.1667, 0.8333, 0.5363], ["N", 0.0, 0.0, 0.5363], ["N", 0.1667, 0.3333, 0.5363], ["N", 0.3333, 0.6667, 0.5363], ["N", 0.3333, 0.1667, 0.5363], ["N", 0.5, 0.5, 0.5363], ["N", 0.6667, 0.8333, 0.5363], ["N", 0.5, 0.0, 0.5363], ["N", 0.6667, 0.3333, 0.5363], ["N", 0.8333, 0.6667, 0.5363], ["N", 0.8333, 0.1667, 0.5363], ["Ga", 0.0, 0.5, 0.494], ["Ga", 0.1667, 0.8333, 0.494], ["Ga", 0.0, 0.0, 0.494], ["Ga", 0.1667, 0.3333, 0.494], ["Ga", 0.3333, 0.6667, 0.494], ["Ga", 0.3333, 0.1667, 0.494], ["Ga", 0.5, 0.5, 0.494], ["Ga", 0.6667, 0.8333, 0.494], ["Ga", 0.5, 0.0, 0.494], ["Ga", 0.6667, 0.3333, 0.494], ["Ga", 0.8333, 0.6667, 0.494], ["Ga", 0.8333, 0.1667, 0.494], ["N", 0.1667, 0.6667, 0.4802], ["N", 0.3333, 1.0, 0.4802], ["N", 0.1667, 0.1667, 0.4802], ["N", 0.3333, 0.5, 0.4802], ["N", 0.5, 0.8333, 0.4802], ["N", 0.5, 0.3333, 0.4802], ["N", 0.6667, 0.6667, 0.4802], ["N", 0.8333, 1.0, 0.4802], ["N", 0.6667, 0.1667, 0.4802], ["N", 0.8333, 0.5, 0.4802], ["N", 0.0, 0.8333, 0.4802], ["N", 1.0, 0.3333, 0.4802], ["Ga", 0.1667, 0.6667, 0.4379], ["Ga", 0.3333, 1.0, 0.4379], ["Ga", 0.1667, 0.1667, 0.4379], ["Ga", 0.3333, 0.5, 0.4379], ["Ga", 0.5, 0.8333, 0.4379], ["Ga", 0.5, 0.3333, 0.4379], ["Ga", 0.6667, 0.6667, 0.4379], ["Ga", 0.8333, 1.0, 0.4379], ["Ga", 0.6667, 0.1667, 0.4379], ["Ga", 0.8333, 0.5, 0.4379], ["Ga", 0.0, 0.8333, 0.4379], ["Ga", 1.0, 0.3333, 0.4379], ["N", 0.0, 0.5, 0.4241], ["N", 0.1667, 0.8333, 0.4241], ["N", 0.0, 0.0, 0.4241], ["N", 0.1667, 0.3333, 0.4241], ["N", 0.3333, 0.6667, 0.4241], ["N", 0.3333, 0.1667, 0.4241], ["N", 0.5, 0.5, 0.4241], ["N", 0.6667, 0.8333, 0.4241], ["N", 0.5, 0.0, 0.4241], ["N", 0.6667, 0.3333, 0.4241], ["N", 0.8333, 0.6667, 0.4241], ["N", 0.8333, 0.1667, 0.4241], ["Ga", 0.0, 0.5, 0.3818], ["Ga", 0.1667, 0.8333, 0.3818], ["Ga", 0.0, 0.0, 0.3818], ["Ga", 0.1667, 0.3333, 0.3818], ["Ga", 0.3333, 0.6667, 0.3818], ["Ga", 0.3333, 0.1667, 0.3818], ["Ga", 0.5, 0.5, 0.3818], ["Ga", 0.6667, 0.8333, 0.3818], ["Ga", 0.5, 0.0, 0.3818], ["Ga", 0.6667, 0.3333, 0.3818], ["Ga", 0.8333, 0.6667, 0.3818], ["Ga", 0.8333, 0.1667, 0.3818], ["N", 0.1667, 0.6667, 0.368], ["N", 0.3333, 1.0, 0.368], ["N", 0.1667, 0.1667, 0.368], ["N", 0.3333, 0.5, 0.368], ["N", 0.5, 0.8333, 0.368], ["N", 0.5, 0.3333, 0.368], ["N", 0.6667, 0.6667, 0.368], ["N", 0.8333, 1.0, 0.368], ["N", 0.6667, 0.1667, 0.368], ["N", 0.8333, 0.5, 0.368], ["N", 0.0, 0.8333, 0.368], ["N", 1.0, 0.3333, 0.368], ["H", 0.3333, 1.0, 0.3459], ["H", 0.1667, 0.1667, 0.3459], ["H", 0.3333, 0.5, 0.3459], ["H", 0.5, 0.8333, 0.3459], ["H", 0.6667, 0.6667, 0.3459], ["H", 0.6667, 0.1667, 0.3459], ["H", 0.8333, 0.5, 0.3459], ["H", 0.0, 0.8333, 0.3459], ["H", 1.0, 0.3333, 0.3459], ["Ga", 0.0015, 0.5048, 0.9984], ["Ga", 0.1624, 0.8352, 0.9998], ["Ga", 0.9973, 0.9997, 0.9997], ["Ga", 0.1603, 0.3312, 0.9998], ["Ga", 0.3297, 0.6673, 0.0009], ["Ga", 0.3288, 0.1676, 0.0002], ["Ga", 0.4996, 0.5, 0.0005], ["Ga", 0.666, 0.8326, 0.9994], ["Ga", 0.4967, 0.9979, 0.0013], ["Ga", 0.6585, 0.3302, 0.9983], ["Ga", 0.832, 0.668, 0.9985], ["Ga", 0.8316, 0.168, 1.0], ["N", 0.1649, 0.6688, 0.0139], ["N", 0.3308, 0.0007, 0.0135], ["N", 0.1619, 0.1669, 0.014], ["N", 0.3306, 0.4991, 0.0133], ["N", 0.4988, 0.8311, 0.014], ["N", 0.4977, 0.334, 0.0141], ["N", 0.6651, 0.6671, 0.0137], ["N", 0.829, 0.0006, 0.0137], ["N", 0.6643, 0.1674, 0.0135], ["N", 0.8297, 0.4978, 0.0116], ["N", 0.9956, 0.833, 0.0139], ["N", 0.996, 0.3355, 0.0135], ["Ga", 0.1662, 0.6668, 0.056], ["Ga", 0.3328, 1.0, 0.0559], ["Ga", 0.1658, 0.1666, 0.056], ["Ga", 0.3331, 0.4997, 0.0558], ["Ga", 0.5004, 0.8329, 0.0562], ["Ga", 0.5002, 0.3335, 0.0561], ["Ga", 0.6669, 0.667, 0.0559], ["Ga", 0.8328, 0.0, 0.0558], ["Ga", 0.6669, 0.1674, 0.0558], ["Ga", 0.8328, 0.4996, 0.0549], ["Ga", 0.9991, 0.8332, 0.0558], ["Ga", 0.9995, 0.3339, 0.0558], ["N", 0.0, 0.5, 0.07], ["N", 0.1667, 0.8333, 0.07], ["N", 0.0, 0.0, 0.07], ["N", 0.1667, 0.3333, 0.07], ["N", 0.3333, 0.6667, 0.07], ["N", 0.3333, 0.1667, 0.07], ["N", 0.5, 0.5, 0.07], ["N", 0.6667, 0.8333, 0.07], ["N", 0.5, 0.0, 0.07], ["N", 0.6667, 0.3333, 0.07], ["N", 0.8333, 0.6667, 0.07], ["N", 0.8333, 0.1667, 0.07], ["Ga", 0.0, 0.5, 0.1122], ["Ga", 0.1667, 0.8333, 0.1122], ["Ga", 0.0, 0.0, 0.1122], ["Ga", 0.1667, 0.3333, 0.1122], ["Ga", 0.3333, 0.6667, 0.1122], ["Ga", 0.3333, 0.1667, 0.1122], ["Ga", 0.5, 0.5, 0.1122], ["Ga", 0.6667, 0.8333, 0.1122], ["Ga", 0.5, 0.0, 0.1122], ["Ga", 0.6667, 0.3333, 0.1122], ["Ga", 0.8333, 0.6667, 0.1122], ["Ga", 0.8333, 0.1667, 0.1122], ["N", 0.1667, 0.6667, 0.1261], ["N", 0.3333, 1.0, 0.1261], ["N", 0.1667, 0.1667, 0.1261], ["N", 0.3333, 0.5, 0.1261], ["N", 0.5, 0.8333, 0.1261], ["N", 0.5, 0.3333, 0.1261], ["N", 0.6667, 0.6667, 0.1261], ["N", 0.8333, 1.0, 0.1261], ["N", 0.6667, 0.1667, 0.1261], ["N", 0.8333, 0.5, 0.1261], ["N", 0.0, 0.8333, 0.1261], ["N", 1.0, 0.3333, 0.1261], ["Ga", 0.1667, 0.6667, 0.1684], ["Ga", 0.3333, 1.0, 0.1684], ["Ga", 0.1667, 0.1667, 0.1684], ["Ga", 0.3333, 0.5, 0.1684], ["Ga", 0.5, 0.8333, 0.1684], ["Ga", 0.5, 0.3333, 0.1684], ["Ga", 0.6667, 0.6667, 0.1684], ["Ga", 0.8333, 1.0, 0.1684], ["Ga", 0.6667, 0.1667, 0.1684], ["Ga", 0.8333, 0.5, 0.1684], ["Ga", 0.0, 0.8333, 0.1684], ["Ga", 1.0, 0.3333, 0.1684], ["N", 0.0, 0.5, 0.1822], ["N", 0.1667, 0.8333, 0.1822], ["N", 0.0, 0.0, 0.1822], ["N", 0.1667, 0.3333, 0.1822], ["N", 0.3333, 0.6667, 0.1822], ["N", 0.3333, 0.1667, 0.1822], ["N", 0.5, 0.5, 0.1822], ["N", 0.6667, 0.8333, 0.1822], ["N", 0.5, 0.0, 0.1822], ["N", 0.6667, 0.3333, 0.1822], ["N", 0.8333, 0.6667, 0.1822], ["N", 0.8333, 0.1667, 0.1822], ["Ga", 0.0, 0.5, 0.2245], ["Ga", 0.1667, 0.8333, 0.2245], ["Ga", 0.0, 0.0, 0.2245], ["Ga", 0.1667, 0.3333, 0.2245], ["Ga", 0.3333, 0.6667, 0.2245], ["Ga", 0.3333, 0.1667, 0.2245], ["Ga", 0.5, 0.5, 0.2245], ["Ga", 0.6667, 0.8333, 0.2245], ["Ga", 0.5, 0.0, 0.2245], ["Ga", 0.6667, 0.3333, 0.2245], ["Ga", 0.8333, 0.6667, 0.2245], ["Ga", 0.8333, 0.1667, 0.2245], ["N", 0.1667, 0.6667, 0.2383], ["N", 0.3333, 1.0, 0.2383], ["N", 0.1667, 0.1667, 0.2383], ["N", 0.3333, 0.5, 0.2383], ["N", 0.5, 0.8333, 0.2383], ["N", 0.5, 0.3333, 0.2383], ["N", 0.6667, 0.6667, 0.2383], ["N", 0.8333, 1.0, 0.2383], ["N", 0.6667, 0.1667, 0.2383], ["N", 0.8333, 0.5, 0.2383], ["N", 0.0, 0.8333, 0.2383], ["N", 1.0, 0.3333, 0.2383], ["H", 0.3333, 1.0, 0.2604], ["H", 0.1667, 0.1667, 0.2604], ["H", 0.3333, 0.5, 0.2604], ["H", 0.5, 0.8333, 0.2604], ["H", 0.6667, 0.6667, 0.2604], ["H", 0.6667, 0.1667, 0.2604], ["H", 0.8333, 0.5, 0.2604], ["H", 0.0, 0.8333, 0.2604], ["H", 1.0, 0.3333, 0.2604], ["O", 0.8579, 0.1974, 0.6466], ["O", 0.8433, 0.5782, 0.8027], ["O", 0.8346, 0.7304, 0.6425], ["Hf", 0.2249, 0.0266, 0.6795], ["O", 0.8074, 0.6607, 0.9594], ["O", 0.9971, 0.4977, 0.7565], ["O", 0.5907, 0.701, 0.7388], ["Hf", 0.1677, 0.2431, 0.8939], ["O", 0.4657, 0.8343, 0.7788], ["Hf", 0.6165, 0.9913, 0.6741], ["O", 0.3201, 0.6113, 0.701], ["O", 0.7895, 0.7561, 0.7842], ["Hf", 0.8456, 0.9961, 0.9331], ["Hf", 0.6734, 0.5787, 0.7221], ["O", 0.6603, 0.9889, 0.9152], ["O", 0.2962, 0.3362, 0.8049], ["O", 0.1018, 0.8336, 0.8956], ["Hf", 0.6699, 0.6476, 0.9325], ["O", 0.4419, 0.8639, 0.6961], ["Hf", 0.1316, 0.4651, 0.7292], ["O", 0.0639, 0.5833, 0.7005], ["O", 0.4498, 0.0441, 0.8041], ["O", 0.3101, 0.6336, 0.8253], ["Hf", 0.3088, 0.9778, 0.8851], ["O", 0.1099, 0.9177, 0.8369], ["Hf", 0.3221, 0.822, 0.8116], ["O", 0.6728, 0.296, 0.8605], ["O", 0.6666, 0.827, 0.9578], ["O", 0.474, 0.4619, 0.644], ["O", 0.4883, 0.1248, 0.9091], ["O", 0.4028, 0.161, 0.6963], ["Hf", 0.9901, 0.3645, 0.9306], ["O", 0.1878, 0.3509, 0.6968], ["Hf", 0.7878, 0.4579, 0.8886], ["O", 0.7443, 0.2419, 0.7501], ["O", 0.535, 0.5875, 0.853], ["O", 0.9831, 0.5443, 0.9045], ["O", 0.0511, 0.8875, 0.7539], ["O", 0.6884, 0.1769, 0.6917], ["O", 0.3062, 0.6387, 0.6471], ["O", 0.1692, 0.3343, 0.644], ["O", 0.9739, 0.0031, 0.9611], ["O", 0.3465, 0.8903, 0.8517], ["O", 0.6453, 0.4694, 0.9125], ["Nb", 0.5497, 0.2359, 0.8302], ["Hf", 0.3347, 0.4876, 0.6708], ["Hf", 0.0851, 0.0907, 0.7483], ["O", 0.8237, 0.6238, 0.864], ["O", 0.0901, 0.0737, 0.6996], ["O", 0.361, 0.377, 0.9116], ["Nb", 0.8241, 0.3654, 0.6742], ["O", 0.8468, 0.8207, 0.8335], ["Hf", 0.9496, 0.8468, 0.8709], ["O", 0.0273, 0.2502, 0.7431], ["O", 0.6136, 0.2868, 0.9586], ["O", 0.1524, 0.3582, 0.9603], ["O", 0.3227, 0.826, 0.9121], ["O", 0.823, 0.8325, 0.9068], ["O", 0.3221, 0.1837, 0.9616], ["O", 0.0745, 0.0555, 0.7942], ["Hf", 0.1835, 0.1413, 0.8317], ["Hf", 0.0251, 0.2003, 0.6734], ["O", 0.3611, 0.15, 0.8468], ["O", 0.9477, 0.481, 0.6457], ["Hf", 0.7046, 0.8616, 0.7703], ["O", 0.8632, 0.9916, 0.7462], ["O", 0.1417, 0.8254, 0.9609], ["O", 0.9797, 0.1766, 0.9128], ["O", 0.1972, 0.8523, 0.6493], ["Hf", 0.999, 0.8396, 0.7993], ["O", 0.2831, 0.2313, 0.7503], ["Nb", 0.8319, 0.8601, 0.6671], ["O", 0.8319, 0.1777, 0.9584], ["Nb", 0.3756, 0.5108, 0.8318], ["O", 0.0026, 0.0181, 0.6473], ["O", 0.5151, 0.5871, 0.7989], ["O", 0.5131, 0.9839, 0.9617], ["O", 0.5606, 0.3974, 0.8198], ["O", 0.517, 0.0053, 0.6425], ["O", 0.6854, 0.2688, 0.7993], ["Hf", 0.4356, 0.7552, 0.7357], ["O", 0.4985, 0.5032, 0.9594], ["O", 0.1765, 0.8568, 0.7045], ["O", 0.7291, 0.0189, 0.7956], ["O", 0.6612, 0.3167, 0.6449], ["O", 0.7197, 0.4433, 0.6922], ["Hf", 0.1236, 0.7125, 0.9287], ["O", 0.1694, 0.4424, 0.9078], ["Hf", 0.4035, 0.4156, 0.7679], ["Hf", 0.5129, 0.3253, 0.6716], ["O", 0.5997, 0.4412, 0.7558], ["O", 0.0247, 0.5236, 0.958], ["O", 0.2608, 0.1263, 0.902], ["O", 0.312, 0.5168, 0.7517], ["O", 0.6222, 0.97, 0.7388], ["Hf", 0.7005, 0.6208, 0.8226], ["O", 0.8033, 0.76, 0.6996], ["O", 0.9447, 0.3131, 0.6974], ["O", 0.8545, 0.6037, 0.7393], ["O", 0.3349, 0.672, 0.9597], ["O", 0.2346, 0.3357, 0.8548], ["Hf", 0.0695, 0.7206, 0.7403], ["O", 0.8013, 0.296, 0.9105], ["O", 0.495, 0.6653, 0.9162], ["O", 0.8224, 0.0262, 0.6889], ["O", 0.334, 0.1712, 0.6458], ["O", 0.0477, 0.0738, 0.8654], ["O", 0.144, 0.7757, 0.7901], ["Hf", 0.4408, 0.2657, 0.9295], ["Hf", 0.6098, 0.0762, 0.778], ["Hf", 0.6506, 0.1518, 0.9357], ["O", 0.6683, 0.8498, 0.6483], ["Hf", 0.8239, 0.144, 0.7276], ["O", 0.4927, 0.4709, 0.6969], ["Hf", 0.4886, 0.8289, 0.9333], ["Hf", 0.3259, 0.4993, 0.9383], ["O", 0.2412, 0.7061, 0.7413], ["Hf", 0.7996, 0.4428, 0.7698], ["Hf", 0.2366, 0.7327, 0.6807]]}, "structure_after_r2scan": {"lattice_angstrom": [[9.567, 5.524, 0.0], [-9.567, 5.524, 0.0], [0.0, 0.0, 46.279]], "sites_fractional": [["Ga", 0.9969, 0.4982, 0.6071], ["Ga", 0.1739, 0.8364, 0.6092], ["Ga", 0.0036, 0.0022, 0.6057], ["Ga", 0.1679, 0.3342, 0.6047], ["Ga", 0.331, 0.663, 0.6073], ["Ga", 0.3349, 0.1673, 0.6064], ["Ga", 0.4993, 0.4949, 0.6052], ["Ga", 0.6644, 0.8325, 0.6062], ["Ga", 0.502, 0.0017, 0.6047], ["Ga", 0.6678, 0.3302, 0.6049], ["Ga", 0.8356, 0.6712, 0.605], ["Ga", 0.8361, 0.1704, 0.6074], ["N", 0.1651, 0.6661, 0.5941], ["N", 0.3343, 0.0007, 0.5924], ["N", 0.1683, 0.1672, 0.5921], ["N", 0.335, 0.5006, 0.592], ["N", 0.4977, 0.8295, 0.5928], ["N", 0.5018, 0.3306, 0.5916], ["N", 0.6649, 0.6664, 0.5926], ["N", 0.8337, 0.0001, 0.5934], ["N", 0.6711, 0.1668, 0.5914], ["N", 0.8327, 0.5024, 0.5927], ["N", 0.0075, 0.8369, 0.5931], ["N", 0.0012, 0.3353, 0.5922], ["Ga", 0.1664, 0.667, 0.5511], ["Ga", 0.3328, 0.9998, 0.5504], ["Ga", 0.1672, 0.1667, 0.55], ["Ga", 0.3336, 0.5006, 0.5501], ["Ga", 0.4994, 0.8323, 0.5504], ["Ga", 0.5001, 0.3326, 0.5499], ["Ga", 0.6661, 0.6667, 0.5502], ["Ga", 0.8334, 0.0005, 0.5506], ["Ga", 0.6676, 0.1666, 0.5498], ["Ga", 0.8334, 0.5003, 0.5502], ["Ga", 0.0023, 0.8343, 0.5506], ["Ga", 0.9998, 0.3336, 0.5502], ["N", 0.0, 0.5, 0.5363], ["N", 0.1667, 0.8333, 0.5363], ["N", 0.0, 0.0, 0.5363], ["N", 0.1667, 0.3333, 0.5363], ["N", 0.3333, 0.6667, 0.5363], ["N", 0.3333, 0.1667, 0.5363], ["N", 0.5, 0.5, 0.5363], ["N", 0.6667, 0.8333, 0.5363], ["N", 0.5, 0.0, 0.5363], ["N", 0.6667, 0.3333, 0.5363], ["N", 0.8333, 0.6667, 0.5363], ["N", 0.8333, 0.1667, 0.5363], ["Ga", 0.0, 0.5, 0.494], ["Ga", 0.1667, 0.8333, 0.494], ["Ga", 0.0, 0.0, 0.494], ["Ga", 0.1667, 0.3333, 0.494], ["Ga", 0.3333, 0.6667, 0.494], ["Ga", 0.3333, 0.1667, 0.494], ["Ga", 0.5, 0.5, 0.494], ["Ga", 0.6667, 0.8333, 0.494], ["Ga", 0.5, 0.0, 0.494], ["Ga", 0.6667, 0.3333, 0.494], ["Ga", 0.8333, 0.6667, 0.494], ["Ga", 0.8333, 0.1667, 0.494], ["N", 0.1667, 0.6667, 0.4802], ["N", 0.3333, 1.0, 0.4802], ["N", 0.1667, 0.1667, 0.4802], ["N", 0.3333, 0.5, 0.4802], ["N", 0.5, 0.8333, 0.4802], ["N", 0.5, 0.3333, 0.4802], ["N", 0.6667, 0.6667, 0.4802], ["N", 0.8333, 1.0, 0.4802], ["N", 0.6667, 0.1667, 0.4802], ["N", 0.8333, 0.5, 0.4802], ["N", 0.0, 0.8333, 0.4802], ["N", 1.0, 0.3333, 0.4802], ["Ga", 0.1667, 0.6667, 0.4379], ["Ga", 0.3333, 1.0, 0.4379], ["Ga", 0.1667, 0.1667, 0.4379], ["Ga", 0.3333, 0.5, 0.4379], ["Ga", 0.5, 0.8333, 0.4379], ["Ga", 0.5, 0.3333, 0.4379], ["Ga", 0.6667, 0.6667, 0.4379], ["Ga", 0.8333, 1.0, 0.4379], ["Ga", 0.6667, 0.1667, 0.4379], ["Ga", 0.8333, 0.5, 0.4379], ["Ga", 0.0, 0.8333, 0.4379], ["Ga", 1.0, 0.3333, 0.4379], ["N", 0.0, 0.5, 0.4241], ["N", 0.1667, 0.8333, 0.4241], ["N", 0.0, 0.0, 0.4241], ["N", 0.1667, 0.3333, 0.4241], ["N", 0.3333, 0.6667, 0.4241], ["N", 0.3333, 0.1667, 0.4241], ["N", 0.5, 0.5, 0.4241], ["N", 0.6667, 0.8333, 0.4241], ["N", 0.5, 0.0, 0.4241], ["N", 0.6667, 0.3333, 0.4241], ["N", 0.8333, 0.6667, 0.4241], ["N", 0.8333, 0.1667, 0.4241], ["Ga", 0.0, 0.5, 0.3818], ["Ga", 0.1667, 0.8333, 0.3818], ["Ga", 0.0, 0.0, 0.3818], ["Ga", 0.1667, 0.3333, 0.3818], ["Ga", 0.3333, 0.6667, 0.3818], ["Ga", 0.3333, 0.1667, 0.3818], ["Ga", 0.5, 0.5, 0.3818], ["Ga", 0.6667, 0.8333, 0.3818], ["Ga", 0.5, 0.0, 0.3818], ["Ga", 0.6667, 0.3333, 0.3818], ["Ga", 0.8333, 0.6667, 0.3818], ["Ga", 0.8333, 0.1667, 0.3818], ["N", 0.1667, 0.6667, 0.368], ["N", 0.3333, 1.0, 0.368], ["N", 0.1667, 0.1667, 0.368], ["N", 0.3333, 0.5, 0.368], ["N", 0.5, 0.8333, 0.368], ["N", 0.5, 0.3333, 0.368], ["N", 0.6667, 0.6667, 0.368], ["N", 0.8333, 1.0, 0.368], ["N", 0.6667, 0.1667, 0.368], ["N", 0.8333, 0.5, 0.368], ["N", 0.0, 0.8333, 0.368], ["N", 1.0, 0.3333, 0.368], ["H", 0.3333, 1.0, 0.3459], ["H", 0.1667, 0.1667, 0.3459], ["H", 0.3333, 0.5, 0.3459], ["H", 0.5, 0.8333, 0.3459], ["H", 0.6667, 0.6667, 0.3459], ["H", 0.6667, 0.1667, 0.3459], ["H", 0.8333, 0.5, 0.3459], ["H", 0.0, 0.8333, 0.3459], ["H", 1.0, 0.3333, 0.3459], ["Ga", 0.0034, 0.5041, 0.9988], ["Ga", 0.164, 0.8345, 0.0001], ["Ga", 0.999, 0.9995, 0.0002], ["Ga", 0.1632, 0.3317, 0.0002], ["Ga", 0.3316, 0.6673, 0.0008], ["Ga", 0.3309, 0.1675, 0.0004], ["Ga", 0.5021, 0.5001, 0.0007], ["Ga", 0.6682, 0.8325, 0.9994], ["Ga", 0.4992, 0.9975, 0.0013], ["Ga", 0.6601, 0.3294, 0.9986], ["Ga", 0.8336, 0.6674, 0.9989], ["Ga", 0.8338, 0.1678, 0.0003], ["N", 0.167, 0.6685, 0.0141], ["N", 0.333, 0.0005, 0.0135], ["N", 0.1642, 0.1669, 0.0142], ["N", 0.3333, 0.4998, 0.0134], ["N", 0.5007, 0.8308, 0.0141], ["N", 0.4997, 0.3339, 0.0142], ["N", 0.6672, 0.6672, 0.0139], ["N", 0.8307, 0.0004, 0.0139], ["N", 0.6663, 0.167, 0.0137], ["N", 0.8314, 0.4972, 0.0119], ["N", 0.9976, 0.8326, 0.0141], ["N", 0.9985, 0.3354, 0.0138], ["Ga", 0.1665, 0.6668, 0.056], ["Ga", 0.3331, 1.0, 0.0559], ["Ga", 0.1662, 0.1667, 0.056], ["Ga", 0.3335, 0.4999, 0.0558], ["Ga", 0.5006, 0.8328, 0.0561], ["Ga", 0.5004, 0.3335, 0.0561], ["Ga", 0.6671, 0.6671, 0.0559], ["Ga", 0.8328, 1.0, 0.0559], ["Ga", 0.6671, 0.1673, 0.0559], ["Ga", 0.833, 0.4995, 0.0549], ["Ga", 0.9993, 0.8331, 0.0559], ["Ga", 0.9998, 0.3339, 0.0558], ["N", 0.0, 0.5, 0.07], ["N", 0.1667, 0.8333, 0.07], ["N", 0.0, 0.0, 0.07], ["N", 0.1667, 0.3333, 0.07], ["N", 0.3333, 0.6667, 0.07], ["N", 0.3333, 0.1667, 0.07], ["N", 0.5, 0.5, 0.07], ["N", 0.6667, 0.8333, 0.07], ["N", 0.5, 0.0, 0.07], ["N", 0.6667, 0.3333, 0.07], ["N", 0.8333, 0.6667, 0.07], ["N", 0.8333, 0.1667, 0.07], ["Ga", 0.0, 0.5, 0.1122], ["Ga", 0.1667, 0.8333, 0.1122], ["Ga", 0.0, 0.0, 0.1122], ["Ga", 0.1667, 0.3333, 0.1122], ["Ga", 0.3333, 0.6667, 0.1122], ["Ga", 0.3333, 0.1667, 0.1122], ["Ga", 0.5, 0.5, 0.1122], ["Ga", 0.6667, 0.8333, 0.1122], ["Ga", 0.5, 0.0, 0.1122], ["Ga", 0.6667, 0.3333, 0.1122], ["Ga", 0.8333, 0.6667, 0.1122], ["Ga", 0.8333, 0.1667, 0.1122], ["N", 0.1667, 0.6667, 0.1261], ["N", 0.3333, 1.0, 0.1261], ["N", 0.1667, 0.1667, 0.1261], ["N", 0.3333, 0.5, 0.1261], ["N", 0.5, 0.8333, 0.1261], ["N", 0.5, 0.3333, 0.1261], ["N", 0.6667, 0.6667, 0.1261], ["N", 0.8333, 1.0, 0.1261], ["N", 0.6667, 0.1667, 0.1261], ["N", 0.8333, 0.5, 0.1261], ["N", 0.0, 0.8333, 0.1261], ["N", 1.0, 0.3333, 0.1261], ["Ga", 0.1667, 0.6667, 0.1684], ["Ga", 0.3333, 1.0, 0.1684], ["Ga", 0.1667, 0.1667, 0.1684], ["Ga", 0.3333, 0.5, 0.1684], ["Ga", 0.5, 0.8333, 0.1684], ["Ga", 0.5, 0.3333, 0.1684], ["Ga", 0.6667, 0.6667, 0.1684], ["Ga", 0.8333, 1.0, 0.1684], ["Ga", 0.6667, 0.1667, 0.1684], ["Ga", 0.8333, 0.5, 0.1684], ["Ga", 0.0, 0.8333, 0.1684], ["Ga", 1.0, 0.3333, 0.1684], ["N", 0.0, 0.5, 0.1822], ["N", 0.1667, 0.8333, 0.1822], ["N", 0.0, 0.0, 0.1822], ["N", 0.1667, 0.3333, 0.1822], ["N", 0.3333, 0.6667, 0.1822], ["N", 0.3333, 0.1667, 0.1822], ["N", 0.5, 0.5, 0.1822], ["N", 0.6667, 0.8333, 0.1822], ["N", 0.5, 0.0, 0.1822], ["N", 0.6667, 0.3333, 0.1822], ["N", 0.8333, 0.6667, 0.1822], ["N", 0.8333, 0.1667, 0.1822], ["Ga", 0.0, 0.5, 0.2245], ["Ga", 0.1667, 0.8333, 0.2245], ["Ga", 0.0, 0.0, 0.2245], ["Ga", 0.1667, 0.3333, 0.2245], ["Ga", 0.3333, 0.6667, 0.2245], ["Ga", 0.3333, 0.1667, 0.2245], ["Ga", 0.5, 0.5, 0.2245], ["Ga", 0.6667, 0.8333, 0.2245], ["Ga", 0.5, 0.0, 0.2245], ["Ga", 0.6667, 0.3333, 0.2245], ["Ga", 0.8333, 0.6667, 0.2245], ["Ga", 0.8333, 0.1667, 0.2245], ["N", 0.1667, 0.6667, 0.2383], ["N", 0.3333, 1.0, 0.2383], ["N", 0.1667, 0.1667, 0.2383], ["N", 0.3333, 0.5, 0.2383], ["N", 0.5, 0.8333, 0.2383], ["N", 0.5, 0.3333, 0.2383], ["N", 0.6667, 0.6667, 0.2383], ["N", 0.8333, 1.0, 0.2383], ["N", 0.6667, 0.1667, 0.2383], ["N", 0.8333, 0.5, 0.2383], ["N", 0.0, 0.8333, 0.2383], ["N", 1.0, 0.3333, 0.2383], ["H", 0.3333, 1.0, 0.2604], ["H", 0.1667, 0.1667, 0.2604], ["H", 0.3333, 0.5, 0.2604], ["H", 0.5, 0.8333, 0.2604], ["H", 0.6667, 0.6667, 0.2604], ["H", 0.6667, 0.1667, 0.2604], ["H", 0.8333, 0.5, 0.2604], ["H", 0.0, 0.8333, 0.2604], ["H", 1.0, 0.3333, 0.2604], ["O", 0.8489, 0.1868, 0.6473], ["O", 0.8501, 0.5671, 0.803], ["O", 0.8396, 0.7232, 0.6432], ["Hf", 0.2349, 0.0235, 0.6795], ["O", 0.8094, 0.6585, 0.9599], ["O", 0.0106, 0.4964, 0.7568], ["O", 0.6022, 0.6934, 0.7402], ["Hf", 0.1756, 0.2425, 0.8938], ["O", 0.4854, 0.8268, 0.78], ["Hf", 0.627, 0.9899, 0.6734], ["O", 0.3295, 0.6074, 0.7019], ["O", 0.8075, 0.7579, 0.7852], ["Hf", 0.8514, 0.994, 0.9332], ["Hf", 0.6852, 0.5754, 0.7223], ["O", 0.6682, 0.9892, 0.9158], ["O", 0.3194, 0.3291, 0.8053], ["O", 0.1099, 0.8333, 0.8964], ["Hf", 0.676, 0.6435, 0.9319], ["O", 0.4567, 0.8591, 0.6961], ["Hf", 0.1425, 0.4609, 0.7302], ["O", 0.0836, 0.5869, 0.702], ["O", 0.4642, 0.0337, 0.8063], ["O", 0.3253, 0.625, 0.8255], ["Hf", 0.3155, 0.9752, 0.8845], ["O", 0.1239, 0.9199, 0.8386], ["Hf", 0.3356, 0.8132, 0.8126], ["O", 0.6952, 0.2861, 0.8607], ["O", 0.672, 0.827, 0.9582], ["O", 0.4803, 0.4612, 0.6444], ["O", 0.4946, 0.1218, 0.9092], ["O", 0.412, 0.1581, 0.6966], ["Hf", 0.9974, 0.3627, 0.9313], ["O", 0.197, 0.3461, 0.6973], ["Hf", 0.7978, 0.4543, 0.8883], ["O", 0.7601, 0.2382, 0.7511], ["O", 0.5535, 0.597, 0.8536], ["O", 0.9895, 0.5435, 0.9052], ["O", 0.0682, 0.8852, 0.7544], ["O", 0.6941, 0.1701, 0.6929], ["O", 0.3136, 0.6369, 0.6474], ["O", 0.171, 0.3326, 0.6445], ["O", 0.9767, 0.0, 0.9618], ["O", 0.3493, 0.8759, 0.8526], ["O", 0.6546, 0.4652, 0.9125], ["Nb", 0.5654, 0.231, 0.8318], ["Hf", 0.3417, 0.4851, 0.6714], ["Hf", 0.0952, 0.0844, 0.7489], ["O", 0.8364, 0.6246, 0.8649], ["O", 0.0999, 0.0702, 0.6994], ["O", 0.3674, 0.3751, 0.9122], ["Nb", 0.8263, 0.3533, 0.6737], ["O", 0.8623, 0.8206, 0.8339], ["Hf", 0.9594, 0.8473, 0.8717], ["O", 0.0373, 0.2459, 0.743], ["O", 0.6163, 0.2831, 0.9592], ["O", 0.16, 0.3591, 0.9609], ["O", 0.3316, 0.8279, 0.9126], ["O", 0.8305, 0.8304, 0.9074], ["O", 0.3273, 0.184, 0.9618], ["O", 0.0911, 0.0546, 0.7946], ["Hf", 0.2001, 0.1403, 0.8323], ["Hf", 0.0343, 0.1966, 0.6743], ["O", 0.3753, 0.1426, 0.8485], ["O", 0.9547, 0.4747, 0.6464], ["Hf", 0.7149, 0.8567, 0.7717], ["O", 0.874, 0.9876, 0.7472], ["O", 0.1476, 0.821, 0.9612], ["O", 0.9891, 0.1754, 0.9138], ["O", 0.2023, 0.8493, 0.6494], ["Hf", 0.0166, 0.8412, 0.8001], ["O", 0.2929, 0.2263, 0.7505], ["Nb", 0.8383, 0.8563, 0.6669], ["O", 0.8374, 0.1776, 0.9592], ["Nb", 0.3955, 0.5072, 0.8321], ["O", 0.0072, 0.0153, 0.6471], ["O", 0.5331, 0.5783, 0.799], ["O", 0.5209, 0.9827, 0.9621], ["O", 0.576, 0.3972, 0.8266], ["O", 0.5169, 0.9999, 0.6433], ["O", 0.6844, 0.266, 0.7982], ["Hf", 0.4488, 0.7517, 0.7364], ["O", 0.5043, 0.5034, 0.9599], ["O", 0.1934, 0.8577, 0.7048], ["O", 0.7426, 0.0203, 0.7959], ["O", 0.6634, 0.311, 0.6449], ["O", 0.7265, 0.4341, 0.6927], ["Hf", 0.133, 0.7122, 0.9286], ["O", 0.1763, 0.4414, 0.9082], ["Hf", 0.4151, 0.4107, 0.7675], ["Hf", 0.5193, 0.3223, 0.6721], ["O", 0.6121, 0.4369, 0.7559], ["O", 0.0294, 0.5199, 0.9588], ["O", 0.2667, 0.1244, 0.9025], ["O", 0.3202, 0.5119, 0.7528], ["O", 0.6328, 0.965, 0.7394], ["Hf", 0.7175, 0.619, 0.8235], ["O", 0.8113, 0.7592, 0.6997], ["O", 0.9523, 0.3091, 0.6972], ["O", 0.8666, 0.602, 0.7393], ["O", 0.3402, 0.6722, 0.9598], ["O", 0.2539, 0.3343, 0.855], ["Hf", 0.0836, 0.7173, 0.7398], ["O", 0.8089, 0.2964, 0.9118], ["O", 0.5023, 0.6641, 0.9168], ["O", 0.8315, 0.0217, 0.6891], ["O", 0.3387, 0.171, 0.6462], ["O", 0.0584, 0.0753, 0.8655], ["O", 0.1571, 0.7728, 0.793], ["Hf", 0.4451, 0.2617, 0.9294], ["Hf", 0.6186, 0.0705, 0.7783], ["Hf", 0.6565, 0.1512, 0.9359], ["O", 0.674, 0.8457, 0.6482], ["Hf", 0.8333, 0.1378, 0.7282], ["O", 0.501, 0.4678, 0.6976], ["Hf", 0.4962, 0.8288, 0.9333], ["Hf", 0.3327, 0.4993, 0.9382], ["O", 0.2593, 0.7121, 0.7436], ["Hf", 0.8099, 0.4386, 0.7694], ["Hf", 0.2514, 0.7334, 0.6808]]}, "definitions": "The barrier for holes is the channel's valence edge less the insulator's, and that for electrons is the insulator's conduction edge less the channel's. By our own rule, the glass's valence edge passes over one filled level for every 20 anions, which in oxides usually puts it 0.2 to 0.7 eV under the highest, and with nitrogen can put it further. Its conduction edge passes over up to as many empty levels that are spread over fewer than ten atoms.", "run_times": ["r²SCAN and HSE06 on the channel's crystal (4 atoms): 11 s on 16 vCPUs (Intel Xeon).", "melt, quench and vibrations of the glass with PET-MAD, 6 runs (110 atoms): 1,547 to 1,748 s each on 4 vCPUs (AMD EPYC).", "r²SCAN relaxation of the glass in the DFT code, 6 runs (110 atoms): 543 to 1,457 s each on 16 vCPUs (Intel Xeon).", "levels of the glass in the DFT code, once with HSE06 and twice with dielectric-dependent PBE0, 6 runs (110 atoms): 823 to 1,585 s each on 16 vCPUs (Intel Xeon).", "melt and quench of the insulator on the channel with PET-MAD, 10 runs (287 atoms): 1,143 to 1,571 s each on 16 vCPUs (AMD EPYC).", "r²SCAN relaxation of the stack in the DFT code, 10 runs (377 atoms): 505 to 2,061 s each on 16 vCPUs (Intel Xeon)."]}